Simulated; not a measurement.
{"formula": "Rb3(AsF6)Cl2", "space_group": "C2/m", "property": "band gap", "method": {"name": "HSE06, without phonons or spin–orbit coupling, but for the values that name the coupling", "program": "dft"}, "structure": {"cell": {"a": 15.625, "b": 7.737, "c": 4.877, "beta": 89.96}, "sites": [["Rb", "2a", 0, 0, 0], ["Rb", "4f", 0.25, 0.25, 0.5], ["As", "2d", 0, 0.5, 0.5], ["Cl", "4i", 0.1977, 0, 0.9956], ["F", "4i", 0.4005, 0, 0.3385], ["F", "8j", 0.0368, 0.3392, 0.279]], "relaxed_in": "r²SCAN", "starting_structure": "a calculated one from the Alexandria database"}, "values": {"band_gap_eV": 4.96, "gap_type": "direct", "valence_top_at": "Γ", "conduction_bottom_at": "Γ", "least_direct_gap_eV": 4.96, "band_gap_with_spin_orbit_eV": 4.95}, "ground_state": {"method": "r²SCAN", "program": "dft", "energy_above_hull_meV_per_atom": 62, "band_gap_eV": 4.04, "magnetic_order": "none"}, "notes_on_the_results": {"notes": ["The gap with spin–orbit coupling is HSE06's, less the 0.01 eV that the coupling takes from the gap in r²SCAN on this structure."], "on_the_method": {"known_error": "In our tests on ten ionic halides to which it gave 4 to 6 eV, HSE06 was 1.1 to 2.6 eV narrower than the measured band gap."}}, "run_times": {"this_property": ["HSE06 single point with band energies (12 atoms, 24 k-points, bands at 2 k-points): 10 s on 16 vCPUs (AMD EPYC).", "r²SCAN+SOC single point with band energies (12 atoms, 36 k-points, with a search for the band edges over many further k-points): 44 s on 16 vCPUs (Intel Xeon).", "Together these used 14 vCPU-minutes.", "Of these, the runs added for a study of the band edges with spin–orbit coupling (methods run: r²SCAN+SOC) used 12 vCPU-minutes.", "A calculation may also rest on runs that weren't added for it."]}}